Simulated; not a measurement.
{"formula": "CoNbO4", "space_group": "C2/m", "property": "point defect", "of": {"defect": "Cr on Nb's site"}, "method": {"name": "r²SCAN supercell at one k-point, searched from several starting structures in PBEsol, corrected for its size, and set against HSE06's band edges", "program": "VASP 6.6.1, with our DFT code for the band edges and the permittivity, and pydefect 0.10.1 for the correction", "known_error": "Twenty-nine levels of Ti to Cu, nearly all in tetrahedral semiconductors, were 0.2 eV from measured ones on average, but both in gaps of over 3.5 eV were 0.8 too high; formation energies were 0.5 eV off for Schottky and Frenkel pairs, nearly all in halides, and a like calculation of neutral oxygen vacancies was 0.8 eV off."}, "notes": ["Charges from +1 to −1 were calculated, in a supercell of 96 atoms whose images lie 10.0 Å apart. There, at one mean-value k-point, away from Γ, VASP relaxed 16 defect structures with PBEsol, and then, with r²SCAN, the best at each charge that the defect held. A relaxation stops, often at its first step in the second functional, once it is predicted to gain under 4 meV more in the first or 8 meV in the second, and that gain is counted. One that runs out of steps may have up to 50 meV left. The size correction (after Kumagai and Oba) uses a static permittivity of 8.9 to 18.2 by axis.", "Only the nearest neighbours are listed, so longer bonds may be left out. The host's Co may turn high-spin beside a defect, which wasn't sought, so lower states may have been missed.", "The remaining notes are on the crystal's structure and ground state.", "The gap in r²SCAN is typically 20 to 30% too narrow, by our tests."], "caution": "Some of these results are doubtful; see the notes after them.", "values": {"stable_charges": null, "transition_levels": null}, "structure": {"cell": {"a": 12.076, "b": 3.794, "c": 6.447, "beta": 107.84}, "sites": [["Co", "4i", 0.2047, 0, 0.3278], ["Nb", "4i", 0.1048, 0, 0.7371], ["O", "4i", 0.0571, 0, 0.3623], ["O", "4i", 0.1438, 0, 0.0272], ["O", "4i", 0.2635, 0, 0.6384], ["O", "4i", 0.3582, 0, 0.3021]], "relaxed_in": "r²SCAN", "starting_structure": "a measured one from the Crystallography Open Database"}, "ground_state": {"method": "r²SCAN", "program": "our DFT code", "energy_above_hull_meV_per_atom": 38, "magnetic_order": "none"}, "notes_on_the_results": {"notes": ["The band edges are HSE06's, by our DFT code, 3.4 eV apart. Aligned by the mean electrostatic potential, HSE06's valence-band top lies 1.46 eV below r²SCAN's, and its conduction-band bottom 0.80 eV above r²SCAN's, whose gap is 1.11 eV with the supercell's settings. Unless it is said below, a deep level stays put while those edges move, so its depth changes by that edge's shift.", "The defect's levels aren't settled, since at a charge of 0 a run didn't finish or didn't settle.", "The study goes on without counting those runs of the defect, so none of the numbers below is settled. That leaves no calculated state at a charge of 0, though one there may be stable. It may lie far lower, so any formation energy below may be far too high, and any charge beyond those that were calculated is a guess. As the Fermi level rises through the gap, the defect's charge goes from +1 to −1. (+1/−1) isn't settled: at a charge of 0, a state that holds its electron may be missing. Whatever that state's energy, the charges +1 and −1 cross 1.88 eV above the valence-band top and 1.48 eV below the conduction-band bottom, so the donor level is at least that deep. The charge of −1 may not be stable at all, since the state at a charge of 0 may lie lower.", "At a charge of +1, it has 4 O at 1.64 to 1.84 Å, where Nb had 4 O at 1.78 to 1.98 Å. At a charge of −1, with two unpaired electrons and 72% of the atoms' spin on one Cr, it has 5 O at 1.68 to 2.05 Å, where Nb had 5 O at 1.78 to 2.20 Å.", "Formation energy, not settled: 0.35 eV with the Fermi level in mid-gap (−1.33 eV at the valence-band top and −0.93 eV at the conduction-band bottom), with chemical potentials, counted from the elements at 0 K, of −5.01 eV for Cr and −8.15 eV for Nb, in equilibrium with solid Co₂O₃ (structure by analogy), solid Nb₂O₅ from the Materials Project, solid Co₃O₄ from the Materials Project and solid CrNbO₄ from Alexandria. By these energies the crystal can't form from O₂ at 1000 K and 1 bar (−1.10 eV for O), so, of the growths that its competing phases allow, the one that needs the least of that gas is taken, whether or not it is the best. Where the energy is below zero, the defect would form until it had moved the Fermi level. These energies put the crystal 38 meV per atom above its competing phases of other formulas, so it is taken as level with them, which narrows the chemical potentials' range or fixes them.", "Where Cr has a partly filled d or f shell, its levels are less sure, since r²SCAN misplaces such a shell. Not every starting structure settled in the search for a distortion that traps an electron at a charge of +1, so a lower state at a charge of 0 may have been missed.", "These further numbers aren't settled. With a calculated band mass of 0.85 free-electron masses, a hydrogen-like model would bind the electron at a charge of 0 by roughly 0.076 eV.", "The remaining notes are on the crystal's structure and ground state.", "Learned potentials relaxed some other structures of this formula and put them higher, and DFT didn't calculate them, so one may still be lower."]}, "run_times": {"this_property": ["Our DFT code, r²SCAN single point (12 atoms, 72 k-points): 6 s on 4 vCPUs (AMD EPYC).", "Our DFT code, HSE06 single point with band energies (12 atoms, 135 k-points, bands at 4 k-points): 2.2 min on 16 vCPUs (AMD EPYC).", "Our DFT code, r²SCAN single point with band energies (12 atoms, 128 k-points, bands at 4 k-points): 12 s on 4 vCPUs (AMD EPYC).", "Our DFT code, r²SCAN DFPT Γ-point phonons, permittivity and Born charges with their ground state (12 atoms, 160 k-points, further k-points of its own for the field's response): 1.7 min on 16 vCPUs (AMD EPYC).", "pydefect, finite-size charge corrections, 15 runs: 2 to 3 s each on 4 vCPUs, summing to 34 s.", "Its runs, timed or not, include those on the perfect crystal, and any on an element, but not those behind its hull of competing phases."]}}